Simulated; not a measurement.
{"formula": "Sr2Mg3Zn2", "space_group": "C2/m", "property": "electron–phonon coupling and superconductivity", "method": {"name": "Harmonic phonons and their coupling to the electrons by linear response in r²SCAN, without spin–orbit coupling, and then the isotropic Eliashberg equations, with an assumed μ* of 0.13, the conventional value (arXiv:cond-mat/9604124), which we take at the phonons' root mean square energy", "program": "dft", "known_error": "In our tests on 39 superconductors it gave 0.3 to 5.5 times the measured transition temperature, and typically 1.3 times, on 20 its λ was typically 1.5 times the value inferred from experiment, and a few metals that hardly superconduct, or don't, got transitions of up to 12 K."}, "notes": ["The mesh of phonons stands for a supercell 14 Å wide. The electrons' smearing of 0.4 eV, with which the phonons were calculated, can hide a weak charge-density wave. For the sums over the Fermi surface, the phonons and their coupling were interpolated onto a much denser mesh.", "Our own script gets the gap at 0 K, which is Δ and not 2Δ, from the isotropic transition by Mitrović's fit, the coherence length from that gap, and the penetration depth from λ and the plasma energy, as means over directions for a crystal without defects."], "caution": "Some of these results are doubtful; see the notes after them.", "structure": {"cell": {"a": 11.678, "b": 4.596, "c": 8.053, "beta": 118.36}, "sites": [["Sr", "4i", 0.3634, 0, 0.2255], ["Mg", "2a", 0, 0, 0], ["Mg", "4i", 0.145, 0, 0.4315], ["Zn", "4i", 0.3596, 0, 0.7982]], "relaxed_in": "r²SCAN", "starting_structure": "a calculated one from the Alexandria database"}, "values": {"electron_phonon_coupling_lambda": 0.46, "lambda_by_the_element_that_moves": {"Sr": 0.16, "Mg": 0.14, "Zn": 0.15}, "three_lowest_branches_share_of_lambda_percent": 29, "most_strongly_coupled_share_of_the_zone_that_gives_half_of_lambda_percent": 44, "superconducting_temperature_K": 0.5, "superconducting_temperature_at_other_mu_star_K": {"0.10": 0.97, "0.16": 0.22}, "superconducting_temperature_anisotropic_K": 0.56, "superconducting_temperature_by_mcmillans_formula_K": 0.59, "superconducting_temperature_by_allen_and_dynes_formula_K": 0.6, "superconducting_gap_meV": 0.076, "london_penetration_depth_nm": 52, "coherence_length_nm": 1100, "sommerfeld_coefficient_with_phonon_enhancement_mJ_per_K2_per_mol_of_formula_units": 16, "states_of_both_spins_at_fermi_level_per_eV_per_atom": 0.69, "plasma_energy_eV": 4.6, "root_mean_square_fermi_speed_1e6_m_per_s": 0.57, "coupling_weighted_logarithmic_mean_phonon_energy_meV": 12, "coupling_weighted_root_mean_square_phonon_energy_meV": 15, "lambda_times_mean_square_phonon_energy_meV2": 97, "phonon_energy_below_which_half_of_lambda_lies_meV": 12, "highest_phonon_energy_meV": 31}, "ground_state": {"method": "r²SCAN", "program": "dft", "energy_above_hull_meV_per_atom": 17, "magnetic_order": "none"}, "notes_on_the_results": {"notes": ["The density of states is averaged over much less than 0.1 eV, and a mean over that range differs from it.", "The anisotropic transition temperature is from equations that let the gap vary over the Fermi surface, and follow the density of states away from the Fermi level. At a quarter of that temperature, the middle 90% of the states at the Fermi level have gaps of 0.072 to 0.101 meV, a spread of 35% of their mean. With a transition under 1 K, that spread is unsure, and isn't among the values.", "With an eighth of the points on the mesh for the Fermi surface, λ comes out within 1%, and the transition within 0.1 K. The full mesh's density of states is within 3% of the converged one. The phonons' own mesh wasn't refined. At q = (0, 0, 0.5), q = (0.5, 0.5, 0), q = (0.5, 0.5, 0.5), q = (0.5, 0.5, −0.5) and q = (1, 0, 0) in the reciprocal axes of the cell that is given, where a distortion would double the primitive cell, the phonons are merely interpolated, so an instability there could be missed."]}, "run_times": {"this_property": ["r²SCAN single point, 2 runs (7 atoms): 9 s (60 k-points) and 27 s (450 k-points) on 4 vCPUs (Intel Xeon).", "r²SCAN relaxation (7 atoms, 192 k-points, 5 steps): 28 s on 16 vCPUs (Intel Xeon).", "r²SCAN DFPT electron–phonon coupling with its ground state, Boltzmann resistivity and Eliashberg equations (7 atoms, 96 k-points, 12-point q-mesh, 2,592-point fine k- and q-mesh): 29 min on 60 vCPUs (Intel Xeon).", "Together these used 29 vCPU-hours."]}}